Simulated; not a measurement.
{"formula": "Y2Au6In", "space_group": "P-3m1", "property": "electric field gradients and quadrupole couplings", "method": {"name": "r²SCAN", "program": "dft", "known_error": "These runs use's own PAW data, which differ from the ground state's."}, "notes": ["The gradients are for atoms at rest. Vzz is the tensor's principal value of largest size. A coupling is the size of eQVzz/h, for the isotope's tabulated quadrupole moment Q (Stone, IAEA, INDC(NDS)-0833, 2021).", "Spin–orbit coupling is left out, which can move the gradients at and beside Au and In. In our tests it moved some heavy elements' by next to nothing, and Bi's in Bi₂Se₃ by over half."], "caution": "Some of these results are doubtful; see the notes after them.", "values": {"sites": {"Y": {"Vzz_1e21_V_per_m2": -4.48, "asymmetry": 0.0}, "Au": {"Vzz_1e21_V_per_m2": 6.71, "asymmetry": 0.94, "Vzz_axis": "along c", "isotope": "197Au", "quadrupole_coupling_size_MHz": 88.7, "highest_NQR_line_MHz": 50.4}, "In": {"Vzz_1e21_V_per_m2": 3.05, "asymmetry": 0.0, "isotope": "115In", "quadrupole_coupling_size_MHz": 56.9, "highest_NQR_line_MHz": 9.48}}}, "structure": {"cell": {"a": 6.4, "c": 5.366}, "sites": [["Y", "2d", "1/3", "2/3", 0.1694], ["Au", "6i", 0.188, 0.812, 0.6782], ["In", "1a", 0, 0, 0]], "relaxed_in": "r²SCAN", "starting_structure": "a guess, made by putting other elements into a known structure and scaling its cell"}, "ground_state": {"method": "r²SCAN", "program": "dft", "energy_above_hull_meV_per_atom": 89, "magnetic_order": "none"}, "notes_on_the_results": {"notes": ["By Löwdin's projections in the DFT code, Au's d orbitals hold 9.69 electrons, and dxy + dx²−y² − (dxz + dyz)/2 − dz² is +0.01, with z along the axis of Vzz. These counts move charge from anions to cations, so they compare only between sites with like neighbours, and to about 0.03 electron. A positive imbalance makes Vzz more positive, but uneven p orbitals, which aren't counted, often outweigh it.", "The gradient at Au is less sure than the known error says. Those of linear gold(I) were 11 to 38% too small, and those of square-planar gold(III) up to 1.9 mm/s off, most of all where the measured one is near zero.", "At Y and In, a coarser mesh of k-points may change the gradient by up to a quarter, or by 0.04 × 10²¹ V/m² where it is small.", "Where the asymmetry is near 1, Vzz's sign and axis say little."]}, "run_times": {"this_property": ["r²SCAN single point with electric field gradients (9 atoms, 2,535 k-points): 48 s on 4 vCPUs (Intel Xeon).", "r²SCAN single point with electric field gradients on a coarser k-mesh as a check (9 atoms, 1,200 k-points): 98 s on 4 vCPUs (Intel Xeon).", "r²SCAN single point (9 atoms, 576 k-points): 30 s on 4 vCPUs (AMD EPYC).", "Together these used 12 vCPU-minutes."]}}